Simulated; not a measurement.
{"formula": "Zr2Mn3Al", "space_group": "P6_3/mmc", "property": "magnetic moments under pressure", "method": {"name": "r²SCAN, from cells of slightly less and more volume with the shape and atoms relaxed, at 0 K", "program": "dft", "known_error": "In our tests of r²SCAN on three strongly magnetic metals, the net moment's fall with pressure was within 12% of the measured one in two of them, but three times too small in YFe₂, and in 29 crystals whose d ln m/d ln V was 1 or more, another meta-GGA found no magnetic order in half, and typically differed by a factor of two in the rest."}, "notes": ["r²SCAN can give V, Cr or Mn moments that are too large, or that the real metal lacks, and may then make it far too soft. In one test, on ten metals in which a third or more of the atoms were of those elements and had at least 1 μB, three bulk moduli were 24 to 43% below the measured ones, and the rest within 18%.", "The remaining notes are on the crystal's structure and ground state.", "A non-collinear magnetic order, of which none was calculated, may be lower.", "r²SCAN can give a metal moments that are too large, or that the real one lacks, and can choose the wrong order.", "r²SCAN's large moments on Mn made several metals' volumes over 5% too large in our tests."], "caution": "The crystal's structure or ground state is in some doubt; see the notes after the results.", "structure": {"cell": {"a": 5.249, "c": 8.503}, "sites": [["Zr", "4f", "1/3", "2/3", 0.0672], ["Mn", "6h", 0.8287, 0.6574, 0.25], ["Al", "2a", 0, 0, 0]], "relaxed_in": "r²SCAN", "starting_structure": "a calculated one from the Open Quantum Materials Database"}, "values": {"log_moment_slope_with_log_volume": 1.21, "hydrostatic_bulk_modulus_GPa": 88.3}, "ground_state": {"method": "r²SCAN", "program": "dft", "energy_above_hull_meV_per_atom": 17, "magnetic_order": "antiferromagnetic", "kind_of_order_is_decided_in_this_method": false}, "notes_on_the_results": {"notes": ["With 2% less and more volume (steps of 0.02 in ln V), and the shape and atoms relaxed, in the same magnetic order, the pressure changes by +1.83 and −1.70 GPa, which is a bulk modulus of 88.3 GPa. Each 1% of volume changes a by 0.35% and c by 0.30%.", "The integral of the spin density's size, which is 1.95 μB per atom, changes by −2.49% when squeezed and by +2.37% when stretched, so d ln m/d ln V is 1.21.", "The remaining notes are on the crystal's structure and ground state.", "The magnetic order is undecided, since the lowest states are too close to rank with confidence.", "In its magnetic order, a distortion strains the crystal by up to 1.9% and shifts atoms by up to 0.03 Å, which is averaged out in the structure that is given."]}, "run_times": {"this_property": ["r²SCAN relaxation in a fixed cell, 6 runs (12 atoms, 500 k-points, spin-polarised): from 55 s (2 steps) to 94 s (4 steps) on 16 vCPUs (AMD EPYC), summing to 6.6 min."]}}